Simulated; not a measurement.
{"formula": "Sc2TeO6", "space_group": "P321", "property": "band gap", "method": {"name": "HSE06, without phonons or spin–orbit coupling, but for the values that name the coupling", "program": "dft"}, "notes": ["The change that spin–orbit coupling makes to the gap is from HSE06 made self-consistent with it."], "structure": {"cell": {"a": 8.762, "c": 4.81}, "sites": [["Sc", "3e", 0.3708, 0, 0], ["Sc", "3f", 0.7064, 0, 0.5], ["Te", "1a", 0, 0, 0], ["Te", "2d", "1/3", "2/3", 0.4972], ["O", "6g", 0.0904, 0.2098, 0.2192], ["O", "6g", 0.1244, 0.5806, 0.2735], ["O", "6g", 0.2226, 0.4562, 0.7206]], "relaxed_in": "r²SCAN", "starting_structure": "a calculated one from the Materials Project"}, "values": {"band_gap_eV": 4.96, "gap_type": "indirect", "valence_top_at": "M", "conduction_bottom_at": "Γ", "least_direct_gap_eV": 5.07, "least_direct_gap_at": "Γ", "band_gap_with_spin_orbit_eV": 4.97, "least_direct_gap_with_spin_orbit_eV": 5.07}, "ground_state": {"method": "r²SCAN", "program": "dft", "energy_above_hull_meV_per_atom": 0, "band_gap_eV": 3.72, "band_gap_with_spin_orbit_eV": 3.73, "magnetic_order": "none"}, "notes_on_the_results": {"on_the_method": {"known_error": "In our tests on crystals other than halides to which it gave 4 to 6 eV, HSE06 missed 14 measured band gaps by 0.4 eV on average, nearly always too narrow, and 28 edges of absorption by as much, either way."}}, "run_times": {"this_property": ["HSE06 single point with band energies (27 atoms, 36 k-points, bands at 2 k-points): 46 s on 16 vCPUs (AMD EPYC).", "HSE06 single point (27 atoms, 16 k-points): 22 s on 16 vCPUs (AMD EPYC).", "HSE06+SOC single point (27 atoms, 16 k-points): 2.2 min on 16 vCPUs (AMD EPYC).", "Together these used 54 vCPU-minutes."]}}